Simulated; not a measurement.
{"formula": "Na3GdF7", "space_group": "P1", "property": "refractive index and optical absorption", "method": {"name": "r²SCAN by independent particles, moved to HSE06's gap, without excitons, local fields, phonons or spin–orbit coupling", "program": "dft", "known_error": "We have no test on magnets, and in our tests on 54 other crystals with direct gaps over 1.2 eV, it missed the refractive index measured below the gap by 3% on average."}, "notes": ["The onsets share the error of HSE06's gap. We have no test on such magnets, and in our tests on 44 magnetic insulators of 3d metals HSE06 missed the measured gap by 0.7 eV on average.", "Coordinates of k are in the reciprocal axes of the conventional cell.", "The remaining notes are on the crystal's structure and ground state.", "r²SCAN can choose the wrong magnetic order, or give one to a crystal that really has none."], "caution": "Some of these results are doubtful; see the notes after them.", "structure": {"cell": {"a": 5.659, "b": 5.681, "c": 6.166, "alpha": 115.97, "beta": 116.24, "gamma": 91.16}, "sites": [["Na", "1a", 0, 0, 0], ["Na", "1a", 0.2616, 0.7006, 0.4409], ["Na", "1a", 0.5665, 0.5669, 0.0167], ["Gd", "1a", 0.8697, 0.3012, 0.5687], ["F", "1a", 0.1847, 0.6857, 0.7719], ["F", "1a", 0.186, 0.3368, 0.9666], ["F", "1a", 0.4416, 0.9644, 0.2881], ["F", "1a", 0.6123, 0.1189, 0.7053], ["F", "1a", 0.6423, 0.5989, 0.6817], ["F", "1a", 0.8499, 0.3575, 0.2266], ["F", "1a", 0.9505, 0.9224, 0.3211]], "relaxed_in": "r²SCAN", "starting_structure": "a calculated one from the Alexandria database"}, "values": {"refractive_index_at_long_wavelengths": 1.61, "electronic_permittivity": 2.66, "refractive_index_at_589_nm": 1.81, "refractive_index_at_589_nm_by_polarisation": {"at 38° from a": 1.41, "at 39° from b": 1.44, "nearly perpendicular to the ab plane": 2.58}, "birefringence_at_long_wavelengths": 0.607, "birefringence_at_589_nm": 1.17, "abbe_number": null, "onset_of_direct_absorption_at_1_per_μm_eV": 2.56, "onset_above_band_gap_eV": 0.0, "onset_of_direct_absorption_at_10_per_μm_eV": 2.56, "direct_absorption_at_589_nm_per_μm": 0, "efficiency_of_an_ideal_solar_cell_0.5_μm_thick_by_direct_absorption_percent": 11.5}, "ground_state": {"method": "r²SCAN", "program": "dft", "energy_above_hull_meV_per_atom": 74, "magnetic_order": "ferrimagnetic", "kind_of_order_is_decided_in_this_method": false}, "notes_on_the_results": {"notes": ["Every transition is moved up by 1.52 eV, which makes the least direct gap 2.56 eV, as in HSE06. That is also its band gap.", "The transition across r²SCAN's least direct gap, at the zone-boundary point k = (0.5, 0, −0.5), is weak: its Kane energy 2|p|²/m is 0.40 eV, as a mean over polarisations. No transition at that point up to 3.0 eV higher has a mean Kane energy of 1 eV. But absorption is strong just above that gap, so the transition across the least direct gap doesn't describe the edge.", "Some polarisation reaches 1 per μm at 2.56 eV, but from 5.89 to 8.27 eV none does, and only at 8.49 eV do they all. The first polarisation lies nearly perpendicular to the ab plane and the last at 14° from a, 76° apart. In between, the strongest absorption falls back to 0.00 per μm, at 6.00 eV.", "Up to 10 eV, the mean ε₂, smoothed by 0.1 eV, has peaks of 5.4 at 2.7 eV, 0.83 at 4.1 eV, 0.52 at 5.5 eV and 0.30 at 8.8 eV.", "The mean index rises by 0.8660 from 656 to 486 nm, for an Abbe number of 0.9, which doesn't count, since the crystal absorbs at or near those wavelengths.", "The mean indices, the absorption, its onsets and the efficiency are from n and k averaged over the three principal polarisations, whose permittivities are the eigenvalues of the complex tensor. The electronic permittivity is the mean of those eigenvalues in the static limit, and so needn't be the mean index squared.", "Sunlight (AM1.5G) offers 5.5 mA/cm² above the band gap of 2.56 eV, of which a film 500 nm thick on a mirror, with no reflection at its front, absorbs 5.5. With only the radiative loss of a perfect absorber with that gap, a film's efficiency would be 11.5%. That is as uncertain as the absorption near the edge.", "The shift exceeds the gap that it corrects, so the strength of the absorption near the edge is uncertain. Where that absorption is strong, the index is uncertain too, even at long wavelengths. In a magnet one shift for all transitions is crude, and those within an ion's own shell, which colour many such crystals, are missing. r²SCAN misplaces the f levels of Gd, so the transitions from or to them are unreliable.", "The remaining notes are on the crystal's structure and ground state.", "The crystal's relaxation began in space group Cm with 11 atoms in the primitive cell, and didn't keep that symmetry.", "The magnetic order is undecided, since the lowest states are too close to rank with confidence.", "At its size, the gap in r²SCAN is typically 20 to 40% too narrow, by our tests, and can be under half the real one."]}, "run_times": {"this_property": ["HSE06 single point with band energies (11 atoms, 48 k-points, bands at 7 k-points, spin-polarised): 50 s on 16 vCPUs (Intel Xeon).", "PBEsol+U single point (11 atoms, 3×3×3 k-mesh, spin-polarised): 12 s on 4 vCPUs (Intel Xeon).", "PBEsol+U single point (11 atoms, 3×3×3 k-mesh, spin-polarised): 19 s on 16 vCPUs (Intel Xeon).", "HSE06 single point with band energies, 2 runs (11 atoms, 48 k-points, bands at 7 k-points, spin-polarised): 2.4 to 4.3 min each on 16 vCPUs (Intel Xeon).", "PBEsol+U search for the lowest filling of the orbitals (11 atoms, 3×3×3 k-mesh, spin-polarised, light settings): 12 s on 4 vCPUs (Intel Xeon).", "r²SCAN single point with independent-particle optics (11 atoms, 768 k-points, 46 empty bands, k·p interpolation between the k-points, spin-polarised): 19 min on 16 vCPUs (Intel Xeon).", "r²SCAN single point with independent-particle optics (11 atoms, 768 k-points, 1 k-point for the optics, 27 empty bands, spin-polarised): 21 min on 4 vCPUs (Intel Xeon).", "Together these used 8.7 vCPU-hours."]}}